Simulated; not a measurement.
{"formula": "AgAu5Zn2", "space_group": "Pbam", "property": "Bader charges", "method": {"name": "r²SCAN, with Bader's analysis of the density", "program": "our DFT code", "known_error": "In our tests on over 100 crystals, our DFT code's and VASP's mean charges of an element differed by 0.01 e in the median, and by about 0.3 e at most, in perchlorates, where our DFT code's match a calculation with all the electrons."}, "notes": ["A Bader charge is not an oxidation state: in a salt it's usually smaller, and in an alloy it also counts how the atoms share the space.", "Our own script averages the atoms' charges, and gives any maximum of the density on a bond between two like atoms of a non-metal or metalloid to those atoms.", "Electrons between the atoms, as in an electride, count as an atom's unless the density has a maximum there.", "The values leave out spin–orbit coupling."], "values": {"mean_charges_e": {"Ag": 0.16, "Au": -0.29, "Zn": 0.65}, "mean_basin_volumes_Å3": {"Ag": 15.6, "Au": 18.7, "Zn": 11.9}}, "structure": {"cell": {"a": 5.693, "b": 11.412, "c": 4.093}, "sites": [["Ag", "2a", 0, 0, 0], ["Au", "2c", 0, 0.5, 0], ["Au", "4g", 0.0045, 0.2492, 0], ["Au", "4h", 0.2427, 0.8787, 0.5], ["Zn", "4h", 0.2427, 0.6282, 0.5]], "relaxed_in": "r²SCAN", "starting_structure": "a calculated one from the Alexandria database"}, "ground_state": {"method": "r²SCAN", "program": "our DFT code", "energy_above_hull_meV_per_atom": 29, "magnetic_order": "none"}, "run_times": {"this_property": ["Our DFT code, r²SCAN single point with Bader charges (16 atoms, 324 k-points): 12 s on 16 vCPUs (AMD EPYC)."]}}